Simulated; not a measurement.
{"formula": "HfPd3", "space_group": "Pm-3m", "property": "optical response and colour of a metal", "method": {"name": "r²SCAN", "program": "dft", "known_error": "In our tests on 21 metals, its reflectance near 633 nm missed the measured one by 4 percentage points in the median, but by 19 to 28 in copper, TiN and AuAl₂, and in an earlier test by 38 in VN."}, "notes": ["The spectrum is that of independent particles, without local fields or spin–orbit coupling. The free electrons' damping isn't calculated, but taken as 0.1 eV. The transitions between bands are smeared by 0.1 eV, and their lifetimes, which would smooth peaks and dips, are left out.", "A reflectance is a flat surface's at normal incidence, and the colour is that of its mirror reflection in daylight. They and ε are means over polarisations. The film is free-standing and has that mean ε, and the sunlight is AM1.5G. The sphere is far smaller than the wavelength, and a value for a range is a mean over photon energy.", "The lowest plasmon is taken as the first energy at which ε₁ rises through zero with an ε₂ under 2, or under 5 if that zero is sharp. The strongest peak of energy loss can lie far higher. Over 8 eV ε₁ often grazes zero, so the plasmon can be many eV wide, and another zero could have counted. Its energy hasn't been tested against measurement."], "structure": {"cell": {"a": 3.981}, "sites": [["Hf", "1a", 0, 0, 0], ["Pd", "3c", 0, 0.5, 0.5]], "relaxed_in": "r²SCAN", "starting_structure": "a calculated one from the Materials Project"}, "values": {"unscreened_plasma_energy_of_free_electrons_eV": 2.59, "lowest_plasmon_eV": 9.85, "interband_onset_eV": 0.8, "reflectance_percent": {"450 nm": 63, "550 nm": 61, "633 nm": 56, "650 nm": 55}, "permittivity_at_633_nm": {"ε1": 35, "ε2": 26}, "interband_ε2": {"0.5 eV": 0.03, "0.75 eV": 0.52, "1 eV": 6.2, "1.25 eV": 11, "1.5 eV": 14, "2 eV": 28, "3 eV": 29, "5 eV": 8.7}, "colour_CIELAB": {"L*": 82, "a*": -3, "b*": -3, "C*": 4}, "sunlight_absorbed_by_an_opaque_piece_percent": 46, "daylight_through_a_10_nm_film_percent": 9, "absorption_of_a_small_sphere_in_water_um2_per_um3": {"400 to 700 nm": 5.7, "700 to 1350 nm": 1.4}, "mean_interband_ε2_from_800_to_2500_nm": 6.6}, "ground_state": {"method": "r²SCAN", "program": "dft", "energy_above_hull_meV_per_atom": 16, "magnetic_order": "none"}, "notes_on_the_results": {"notes": ["The mean ε₁ first rises through zero at 0.48 eV, but with an ε₂ of 5.9 that is too damped to count as a plasmon. The lowest zero that is sharp, or has little loss, is the plasmon at 9.85 eV.", "Up to 8 eV, the mean ε₂ of the transitions between bands has local peaks of 47 at 2.4 eV and 19 at 4.0 eV. It first reaches 1 at 0.80 eV. A clear window, in which it stays under 1 just above the plasmon, is looked for only where the plasmon lies under 5 eV.", "Between 0.5 and 5 eV, a small sphere of it in water absorbs with its most prominent peak at 3.44 eV, where its cross-section for each volume is 27 μm² per μm³ and ε is −2.7 + 14i. By 5 eV that cross-section has risen further, to 56. The sphere's plasmon needs ε₁ near −3.5 and a small ε₂.", "The remaining notes are on the crystal's structure and ground state.", "The crystal lies 16 meV per atom above another structure of this formula, a measured one (COD 1523506) in space group P6_3/mmc."]}, "run_times": {"this_property": ["r²SCAN single point with independent-particle optics (4 atoms, 11×11×11 k-mesh, 82 bands, k·p interpolation between the k-points): 44 s on 4 vCPUs (Intel Xeon)."]}}